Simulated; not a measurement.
{"series": "Liners between two crystals of MoSi2(110)", "what_changes": "the liner, which is one sheet, a film of about 1 nm, or a few such films", "about": "These values are gathered from the members' own records, and the series may have further members that aren't given here. A pair of members is compared in the methods that have both. The methods disagree on it if two put it in opposite orders, each by more than any stated margin, and it's otherwise too close to tell if one is within that margin. Signs are counted likewise. A percentage is null where the mean size is within the margin. Agreement between methods doesn't show that they're right.", "quantities": [{"quantity": "the specific resistance at 300 K, in fΩ m²", "methods_and_checks": [{"for": ["4 atomic planes of Mo(110)", "4 atomic planes of Ru(0001)", "4 atomic planes of Ta(110)", "4 atomic planes of Ti(0001)", "4 atomic planes of TiN(001)", "4 atomic planes of W(110)", "7 atomic planes of N-terminated TiN(111)", "7 atomic planes of N-terminated rock-salt TaN(111)", "7 atomic planes of Ta-terminated rock-salt TaN(111)", "7 atomic planes of Ti-terminated TiN(111)", "one sheet of graphene", "one sheet of h-BN"], "about": "Landauer transmission at zero bias between perfect leads, by plane-wave DFT, with every method on one structure. The value is 1/G − (1/G₁ + 1/G₂)/2, where G₁ and G₂ are the ballistic conductances of the two leads alone. This method missed its lab check. On sharp joins of 27 pairs of elemental metals, the main method differed from the resistances measured in cold, mostly sputtered multilayers by a factor of 1.8 on average, with 16 too high, and several off by over threefold. A magnet counted by a quarter of the sum of its two spins' resistances. Without the 4 pairs that mix most in those samples the mean factor was 1.6. Where two pairs' measurements differ by over 75%, it ordered them rightly 83% of the time. Through a layer of h-BN it was many orders of magnitude under the one measurement, whose transferred sheet may not have been in clean contact. We found no usable measurement for a conducting liner, a residue or a compound's join."}, {"for": ["about 10 Å of melt-quenched TaN", "about 10 Å of melt-quenched TiN"], "about": "Landauer transmission at zero bias between perfect leads, by plane-wave DFT, with every method on one structure. The value is 1/G − (1/G₁ + 1/G₂)/2, where G₁ and G₂ are the ballistic conductances of the two leads alone. Each quenched film is another random sample. In our first ten, a film's three samples spanned a median 19% in resistance, and 5% (but up to 42%) in rigid work. So a difference of that size between members may be chance, however well the methods agree on it. This method missed its lab check. On sharp joins of 27 pairs of elemental metals, the main method differed from the resistances measured in cold, mostly sputtered multilayers by a factor of 1.8 on average, with 16 too high, and several off by over threefold. A magnet counted by a quarter of the sum of its two spins' resistances. Without the 4 pairs that mix most in those samples the mean factor was 1.6. Where two pairs' measurements differ by over 75%, it ordered them rightly 83% of the time. Through a layer of h-BN it was many orders of magnitude under the one measurement, whose transferred sheet may not have been in clean contact. We found no usable measurement for a conducting liner, a residue or a compound's join."}], "members": [{"member": "4 atomic planes of Mo(110)", "note": "4:10:4 cells of MoSi2:Mo:MoSi2, with their closest rows 4° apart and strains of up to 0.9%. In r²SCAN, PBEsol and LAK: a crystal has few channels. Other forms, in r²SCAN: 21.3 (0.01 J/m² higher).", "r²SCAN": 20.2, "PBEsol": 18.7, "LAK": 22.2}, {"member": "4 atomic planes of Ru(0001)", "note": "1:3:1 cells of MoSi2:Ru:MoSi2, with their closest rows 0° apart and strains of up to 2.4%. In r²SCAN, PBEsol and LAK: a crystal has few channels. ", "r²SCAN": 22.1, "PBEsol": 21.3, "LAK": 24.5}, {"member": "4 atomic planes of Ta(110)", "note": "3:7:3 cells of MoSi2:Ta:MoSi2, with their closest rows 6° apart and strains of up to 2.1%. In r²SCAN, PBEsol and LAK: a crystal has few channels. ", "r²SCAN": 10.3, "PBEsol": 10.0, "LAK": 11.4}, {"member": "4 atomic planes of Ti(0001)", "note": "3:7:3 cells of MoSi2:Ti:MoSi2, with their closest rows 19° apart and strains of up to 0.6%. In r²SCAN, PBEsol and LAK: a crystal has few channels. ", "r²SCAN": 23.5, "PBEsol": 20.9, "LAK": 27.6}, {"member": "4 atomic planes of TiN(001)", "note": "6:12:6 cells of MoSi2:TiN:MoSi2, with their closest rows of metal or Si atoms 3° apart and strains of up to 2.5%. In r²SCAN, PBEsol and LAK: a crystal has few channels. ", "r²SCAN": 13.2, "PBEsol": 11.6, "LAK": 14.3}, {"member": "4 atomic planes of W(110)", "note": "4:10:4 cells of MoSi2:W:MoSi2, with their closest rows 4° apart and strains of up to 0.7%. In r²SCAN, PBEsol and LAK: a crystal has few channels. Other forms, in r²SCAN: 15.6 (0.04 J/m² higher).", "r²SCAN": 18.1, "PBEsol": 15.7, "LAK": 20.7}, {"member": "7 atomic planes of N-terminated TiN(111)", "note": "3:7:3 cells of MoSi2:TiN:MoSi2, with their closest rows of metal or Si atoms 19° apart and strains of up to 0.8%. In r²SCAN, PBEsol and LAK: a crystal has few channels. ", "r²SCAN": 13.8, "PBEsol": 11.4, "LAK": 16.7}, {"member": "7 atomic planes of N-terminated rock-salt TaN(111)", "note": "3:7:3 cells of MoSi2:TaN:MoSi2, with their closest rows of metal or Si atoms 19° apart and strains of up to 3.3%. At the TaN's face with the lower MoSi2, 4 of the outer plane's 7 Ta atoms in a repeat lie 1.9 to 2.0 Å out from their sites, beyond the outer N plane's mean height. So that face is N-terminated only as it was cut. Beneath that N plane, one level of the TaN is crossed by only 9 Ta–N bonds under 2.6 Å, for the crystal's 21. At the TaN's face with the upper MoSi2, 3 of the outer plane's 7 Ta atoms in a repeat lie 2.0 to 2.1 Å out from their sites, beyond the outer N plane's mean height. So that face is N-terminated only as it was cut. Beneath that N plane, one level of the TaN is crossed by only 12 Ta–N bonds under 2.6 Å, for the crystal's 21. In single points by PBEsol, a form with whole crystals is lower. The TaN is partly rebuilt, with its atoms 0.5 Å from its crystal's sites on average, and up to 2.1 Å. In r²SCAN, PBEsol and LAK: a crystal has few channels. In r²SCAN and LAK: under 1% of the channels pass, so this is tunnelling, for which the method gives only trends and orders of magnitude. Other forms, in r²SCAN: 50.5 (1.54 J/m² higher, the lowest with whole crystals). In r²SCAN its transmission changes by a factor of 3.4 within 0.1 eV of the Fermi level, so its resistance may be sensitive to the smearing and the functional.", "r²SCAN": 954.0, "PBEsol": 407.0, "LAK": 1830.0}, {"member": "7 atomic planes of Ta-terminated rock-salt TaN(111)", "note": "3:7:3 cells of MoSi2:TaN:MoSi2, with their closest rows of metal or Si atoms 19° apart and strains of up to 3.3%. In r²SCAN, PBEsol and LAK: a crystal has few channels. These values are for the TaN's ideal Ta face. The lowest form that we found with N moved out from beneath such a face (1 N at the lower face and 1 N at the upper face, where each plane has 7 sites) is within 0.01 J/m² of the ideal one in r²SCAN. Single points by PBEsol and RPBE put it lower.", "r²SCAN": 12.9, "PBEsol": 12.5, "LAK": 14.6}, {"member": "7 atomic planes of Ti-terminated TiN(111)", "note": "3:7:3 cells of MoSi2:TiN:MoSi2, with their closest rows of metal or Si atoms 19° apart and strains of up to 0.8%. In r²SCAN, PBEsol and LAK: a crystal has few channels. ", "r²SCAN": 10.8, "PBEsol": 9.87, "LAK": 12.8}, {"member": "about 10 Å of melt-quenched TaN", "note": "The film is disordered, apart from any layering: in its most ordered slice of 16 heavy atoms, the strongest Bragg peak off the normal has 0.77 of a lattice's amplitude, against 0.70 for random places. Of its 37 N atoms, the lower lead bonds to 3 and the upper to 3. In r²SCAN, PBEsol and LAK: a crystal has few channels. Other samples, in r²SCAN: 21.1 (0.07 J/m² higher) and 15.4 (0.21 J/m² higher).", "r²SCAN": 16.1, "PBEsol": 15.5, "LAK": 19.1}, {"member": "about 10 Å of melt-quenched TiN", "note": "The film is disordered, apart from any layering: in its most ordered slice of 16 heavy atoms, the strongest Bragg peak off the normal has 0.80 of a lattice's amplitude, against 0.70 for random places. Of its 40 N atoms, the lower lead bonds to 5 and the upper to 3. In r²SCAN, PBEsol and LAK: a crystal has few channels. Other samples, in r²SCAN: 18.7 (0.15 J/m² higher) and 23.6 (0.41 J/m² higher).", "r²SCAN": 18.8, "PBEsol": 18.7, "LAK": 20.5}, {"member": "one sheet of graphene", "note": "4:13:4 cells of MoSi2:C:MoSi2, with their closest rows (zigzag in the sheet) 16° apart and strains of up to 1.1%. In r²SCAN, PBEsol and LAK: a crystal has few channels. ", "r²SCAN": 14.7, "PBEsol": 11.8, "LAK": 16.6}, {"member": "one sheet of h-BN", "note": "1:3:1 cells of MoSi2:BN:MoSi2, with their closest rows (zigzag in the sheet) 0° apart and strains of up to 2.2%. In r²SCAN, PBEsol and LAK: a crystal has few channels. ", "r²SCAN": 28.0, "PBEsol": 17.6, "LAK": 41.4}], "agreement": {"margin": 0.02, "all methods": {"on_each_member's_sign": {"agree": 14, "disagree": 0}, "on_each_pair's_order": {"agree": 78, "disagree": 12, "too_close_to_tell": 1}}, "PBEsol against r²SCAN": {"on_each_member's_sign": {"agree": 14, "disagree": 0}, "on_each_pair's_order": {"agree": 80, "disagree": 10, "too_close_to_tell": 1}, "mean_difference": -41.0, "mean_absolute_difference_as_percent_of_the_mean_size": 48.8, "mean_absolute_difference_in_changes_between_members_as_percent_of_their_mean_size": 57.4}, "LAK against r²SCAN": {"on_each_member's_sign": {"agree": 14, "disagree": 0}, "on_each_pair's_order": {"agree": 88, "disagree": 3}, "mean_difference": 65.4, "mean_absolute_difference_as_percent_of_the_mean_size": 77.8, "mean_absolute_difference_in_changes_between_members_as_percent_of_their_mean_size": 91.2}}}, {"quantity": "the work of adhesion (the least, where several interfaces were parted), in J/m²", "methods_and_checks": ["Plane-wave DFT, at 0 K, with the other methods as single points. Works of adhesion missed our lab check, on 12 similar pairs, nearly all with Cu. Clean cells at 0 K differed from the measurements, most of which were made hot, by 99% of their size on average (10 too high)."], "members": [{"member": "4 atomic planes of Mo(110)", "note": "4:10:4 cells of MoSi2:Mo:MoSi2, with their closest rows 4° apart and strains of up to 0.9%.", "r²SCAN": 4.3, "PBEsol": 4.59, "RPBE": 3.75}, {"member": "4 atomic planes of Ru(0001)", "note": "1:3:1 cells of MoSi2:Ru:MoSi2, with their closest rows 0° apart and strains of up to 2.4%.", "r²SCAN": 4.55, "PBEsol": 4.87, "RPBE": 3.91}, {"member": "4 atomic planes of Ta(110)", "note": "3:7:3 cells of MoSi2:Ta:MoSi2, with their closest rows 6° apart and strains of up to 2.1%.", "r²SCAN": 4.42, "PBEsol": 4.57, "RPBE": 3.84}, {"member": "4 atomic planes of Ti(0001)", "note": "3:7:3 cells of MoSi2:Ti:MoSi2, with their closest rows 19° apart and strains of up to 0.6%.", "r²SCAN": 4.0, "PBEsol": 4.32, "RPBE": 3.55}, {"member": "4 atomic planes of TiN(001)", "note": "6:12:6 cells of MoSi2:TiN:MoSi2, with their closest rows of metal or Si atoms 3° apart and strains of up to 2.5%.", "r²SCAN": 1.27, "PBEsol": 1.46, "RPBE": 0.82}, {"member": "4 atomic planes of W(110)", "note": "4:10:4 cells of MoSi2:W:MoSi2, with their closest rows 4° apart and strains of up to 0.7%.", "r²SCAN": 4.5, "PBEsol": 4.77, "RPBE": 3.94}, {"member": "7 atomic planes of N-terminated TiN(111)", "note": "3:7:3 cells of MoSi2:TiN:MoSi2, with their closest rows of metal or Si atoms 19° apart and strains of up to 0.8%.", "r²SCAN": 2.42, "PBEsol": 3.13, "RPBE": 1.82}, {"member": "7 atomic planes of N-terminated rock-salt TaN(111)", "note": "3:7:3 cells of MoSi2:TaN:MoSi2, with their closest rows of metal or Si atoms 19° apart and strains of up to 3.3%. At the TaN's face with the lower MoSi2, 4 of the outer plane's 7 Ta atoms in a repeat lie 1.9 to 2.0 Å out from their sites, beyond the outer N plane's mean height. So that face is N-terminated only as it was cut. Beneath that N plane, one level of the TaN is crossed by only 9 Ta–N bonds under 2.6 Å, for the crystal's 21. At the TaN's face with the upper MoSi2, 3 of the outer plane's 7 Ta atoms in a repeat lie 2.0 to 2.1 Å out from their sites, beyond the outer N plane's mean height. So that face is N-terminated only as it was cut. Beneath that N plane, one level of the TaN is crossed by only 12 Ta–N bonds under 2.6 Å, for the crystal's 21. In single points by PBEsol, a form with whole crystals is lower. The TaN is partly rebuilt, with its atoms 0.5 Å from its crystal's sites on average, and up to 2.1 Å. Its work is counted to the lower of two forms of the bare TaN, rebuilt or as cut, and so needn't be that of a quick cleavage. No cut within the TaN was tried, though one through its thinned Ta plane may well be weaker.", "r²SCAN": 1.66, "PBEsol": 1.32, "RPBE": 1.24}, {"member": "7 atomic planes of Ta-terminated rock-salt TaN(111)", "note": "3:7:3 cells of MoSi2:TaN:MoSi2, with their closest rows of metal or Si atoms 19° apart and strains of up to 3.3%. These values are for the TaN's ideal Ta face. The lowest form that we found with N moved out from beneath such a face (1 N at the lower face and 1 N at the upper face, where each plane has 7 sites) is within 0.01 J/m² of the ideal one in r²SCAN. Single points by PBEsol and RPBE put it lower.", "r²SCAN": 4.75, "PBEsol": 4.97, "RPBE": 4.15}, {"member": "7 atomic planes of Ti-terminated TiN(111)", "note": "3:7:3 cells of MoSi2:TiN:MoSi2, with their closest rows of metal or Si atoms 19° apart and strains of up to 0.8%.", "r²SCAN": 4.37, "PBEsol": 4.57, "RPBE": 3.83}, {"member": "one sheet of graphene", "note": "4:13:4 cells of MoSi2:C:MoSi2, with their closest rows (zigzag in the sheet) 16° apart and strains of up to 1.1%.", "r²SCAN+rVV10": 0.5, "rev-vdW-DF2": 0.47, "vdW-DF-cx": 0.55}, {"member": "one sheet of h-BN", "note": "1:3:1 cells of MoSi2:BN:MoSi2, with their closest rows (zigzag in the sheet) 0° apart and strains of up to 2.2%.", "r²SCAN+rVV10": 0.8, "rev-vdW-DF2": 0.79, "vdW-DF-cx": 0.94}], "agreement": {"margin": 0.05, "all methods": {"on_each_member's_sign": {"agree": 12, "disagree": 0}, "on_each_pair's_order": {"agree": 41, "disagree": 1, "too_close_to_tell": 4}}, "PBEsol against r²SCAN": {"on_each_member's_sign": {"agree": 10, "disagree": 0}, "on_each_pair's_order": {"agree": 40, "disagree": 1, "too_close_to_tell": 4}, "mean_difference": 0.233, "mean_absolute_difference_as_percent_of_the_mean_size": 8.3, "mean_absolute_difference_in_changes_between_members_as_percent_of_their_mean_size": 18.3}, "RPBE against r²SCAN": {"on_each_member's_sign": {"agree": 10, "disagree": 0}, "on_each_pair's_order": {"agree": 43, "disagree": 0, "too_close_to_tell": 2}, "mean_difference": -0.539, "mean_absolute_difference_as_percent_of_the_mean_size": 14.9, "mean_absolute_difference_in_changes_between_members_as_percent_of_their_mean_size": 6.2}}}, {"quantity": "the least rigid work of separation that was found, in J/m²", "methods_and_checks": ["Plane-wave DFT, at 0 K, with the other methods as single points. Each quenched film is another random sample. In our first ten, a film's three samples spanned a median 19% in resistance, and 5% (but up to 42%) in rigid work. So a difference of that size between members may be chance, however well the methods agree on it. The stack is parted at the weakest rigid cut that was found, which may run through the film, along one of its faces or just inside a lead. The rigid work of separation leaves each half's atoms as they were. Works of adhesion missed our lab check, on 12 similar pairs, nearly all with Cu. Clean cells at 0 K differed from the measurements, most of which were made hot, by 99% of their size on average (10 too high)."], "members": [{"member": "about 10 Å of melt-quenched TaN", "note": "The film is disordered, apart from any layering: in its most ordered slice of 16 heavy atoms, the strongest Bragg peak off the normal has 0.77 of a lattice's amplitude, against 0.70 for random places. Of its 37 N atoms, the lower lead bonds to 3 and the upper to 3. The cut parts the whole film cleanly from the upper lead. Other samples, in r²SCAN: 4.01 and 3.66.", "r²SCAN": 3.93, "PBEsol": 4.17, "RPBE": 3.33}, {"member": "about 10 Å of melt-quenched TiN", "note": "The film is disordered, apart from any layering: in its most ordered slice of 16 heavy atoms, the strongest Bragg peak off the normal has 0.80 of a lattice's amplitude, against 0.70 for random places. Of its 40 N atoms, the lower lead bonds to 5 and the upper to 3. The cut parts the whole film cleanly from the upper lead. Other samples, in r²SCAN: 3.22 and 3.18.", "r²SCAN": 2.63, "PBEsol": 2.95, "RPBE": 2.22}], "agreement": {"margin": 0.05, "all methods": {"on_each_member's_sign": {"agree": 2, "disagree": 0}, "on_each_pair's_order": {"agree": 1, "disagree": 0}}, "PBEsol against r²SCAN": {"on_each_member's_sign": {"agree": 2, "disagree": 0}, "on_each_pair's_order": {"agree": 1, "disagree": 0}, "mean_difference": 0.28, "mean_absolute_difference_as_percent_of_the_mean_size": 8.5, "mean_absolute_difference_in_changes_between_members_as_percent_of_their_mean_size": 6.2}, "RPBE against r²SCAN": {"on_each_member's_sign": {"agree": 2, "disagree": 0}, "on_each_pair's_order": {"agree": 1, "disagree": 0}, "mean_difference": -0.505, "mean_absolute_difference_as_percent_of_the_mean_size": 15.4, "mean_absolute_difference_in_changes_between_members_as_percent_of_their_mean_size": 14.6}}}]}